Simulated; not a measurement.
{"formula": "CsCu2Cl3", "space_group": "Cmcm", "property": "electric field gradients and quadrupole couplings", "method": {"name": "r²SCAN+rVV10", "program": "dft", "known_error": "In our tests on 74 crystals, 83 quadrupole couplings of various elements lay typically 10% from the measured ones, and within 25% four times in five, though small ones can be far off."}, "notes": ["The gradients are for atoms at rest. Vzz is the tensor's principal value of largest size. A coupling is the size of eQVzz/h, for the isotope's tabulated quadrupole moment Q (Stone, IAEA, INDC(NDS)-0833, 2021). A site's number counts its element's sites in the structure's order.", "The remaining notes are on the crystal's structure and ground state.", "A real form can lie above another if it is made at high pressure or temperature. DFT can also misrank two forms, as r²SCAN puts rutile above anatase, and hcp Co above bcc.", "r²SCAN binds monovalent Cu in halides too weakly against divalent Cu and the metal, by 0.3 to 0.5 eV for each Cu atom in our tests against measurement. So it makes the real CuCl, CuBr and CuI unstable, and halides with less Cu too stable.", "r²SCAN+rVV10 puts Cu's and Ag's filled d levels too high, so such a compound's gap is typically 1 to 2 eV too narrow, and can close."], "caution": "Some of these results are doubtful; see the notes after them.", "values": {"sites": {"Cs": {"Vzz_1e21_V_per_m2": 5.93, "asymmetry": 0.29, "isotope": "133Cs", "quadrupole_coupling_size_MHz": 0.492, "highest_NQR_line_MHz": 0.105}, "Cu": {"Vzz_1e21_V_per_m2": -3.19, "asymmetry": 0.96, "Vzz_axis": "at 30° to its shortest bond (to Cl)", "isotope": "63Cu", "quadrupole_coupling_size_MHz": 17.0, "highest_NQR_line_MHz": 9.71}, "Cl1": {"Vzz_1e21_V_per_m2": 3.18, "asymmetry": 0.2, "isotope": "35Cl", "quadrupole_coupling_size_MHz": 6.27, "highest_NQR_line_MHz": 3.16}, "Cl2": {"Vzz_1e21_V_per_m2": 7.65, "asymmetry": 0.99, "isotope": "35Cl", "quadrupole_coupling_size_MHz": 15.1, "highest_NQR_line_MHz": 8.7}}}, "structure": {"cell": {"a": 9.677, "b": 11.539, "c": 5.308}, "sites": [["Cs", "4c", 0, 0.1798, 0.25], ["Cu", "8e", 0.3352, 0, 0], ["Cl", "4c", 0, 0.6112, 0.25], ["Cl", "8g", 0.2177, 0.8745, 0.25]], "relaxed_in": "r²SCAN+rVV10", "starting_structure": "a measured one from the Crystallography Open Database"}, "ground_state": {"method": "r²SCAN+rVV10", "program": "dft", "energy_above_hull_meV_per_atom": 32, "magnetic_order": "none"}, "notes_on_the_results": {"notes": ["By Löwdin's projections, Cu's d orbitals hold 9.88 electrons, and dxy + dx²−y² − (dxz + dyz)/2 − dz² is +0.02, with z along the axis of Vzz. These counts move charge from anions to cations, so they compare only between sites with like neighbours, and to about 0.03 electron. A positive imbalance makes Vzz more positive, but uneven p orbitals, which aren't counted, often outweigh it.", "Where the asymmetry is near 1, Vzz's sign and axis say little.", "The remaining notes are on the crystal's structure and ground state.", "Its volume ends 6% smaller than in the measured structure from which it began, which is beyond the usual error.", "The crystal lies 32 meV per atom above another structure of this formula, one built by analogy with a form of CsCu₂BrCl₂, in space group P-1."]}, "run_times": {"this_property": ["r²SCAN+rVV10 single point with electric field gradients (12 atoms, 128 k-points): 25 s on 4 vCPUs (AMD EPYC).", "r²SCAN+rVV10 single point (12 atoms, 128 k-points): 35 s on 4 vCPUs (AMD EPYC).", "Together these used 4.0 vCPU-minutes."]}}